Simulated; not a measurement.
{"series": "Core levels of the products of the adsorption of HCl on Si(100)", "what_changes": "how the surface is ended", "about": "These values are gathered from the members' own records, and the series may have further members that aren't given here. A pair of members is compared in the methods that have both. The methods disagree on it if two put it in opposite orders, each by more than any stated margin, and it's otherwise too close to tell if one is within that margin. Signs are counted likewise. A percentage is null where the mean size is within the margin. Agreement between methods doesn't show that they're right.", "quantities": [{"quantity": "Cl 2p3/2 binding energy from the clean face's vacuum level, in eV", "methods_and_checks": ["Plane-wave PAW DFT in VASP 6.6.1, as the difference of total energies with and without a core hole, corrected on a surface for the hole's periodic images. Each functional takes the same structure, which r²SCAN+rVV10 in our DFT code relaxed, mostly from a learned potential's proposal. Each element's binding energies are tied to one measured line, so the functionals' agreement on their size shows little, and it's their changes between members that test them. The runs have a frozen core, and on our test molecules r²SCAN's 2p shifts of Al, Si, P and S were on average 6 to 7% larger than all-electron PySCF's, by up to 0.6 eV, and some metals' were off by as large a share or more. A small shift whose initial- and final-state parts nearly cancel can be off by a larger one. A member with unlike atoms of an element gives the sort that its note names. Unless the quantity names an element, that atom can be of another element from one member to the next, as the one that binds comes first. Outside metals each face has its own zero, its vacuum level, so a change of binding energy between faces includes that of their potentials, and spectra wouldn't show it as it stands. Members can differ in their site and coverage, and their own records have the known errors."], "members": [{"member": "bare Si(100), with buckled dimers (p(2×2))", "note": "2p3/2 of Cl, bonded to Si of the surface", "r²SCAN": 204.01, "HSE06": 203.95, "PBEsol": 203.96}, {"member": "Si(100)-(2×1), with one NH₂ and one H on each dimer, and every NH₂ on the same side of the row", "note": "2p3/2 of Cl (which has no bond to the surface)", "r²SCAN": 201.19, "HSE06": 201.14, "PBEsol": 201.3}], "agreement": {"margin": 0.1, "all methods": {"on_each_member's_sign": {"agree": 2, "disagree": 0}, "on_each_pair's_order": {"agree": 1, "disagree": 0}}, "HSE06 against r²SCAN": {"on_each_member's_sign": {"agree": 2, "disagree": 0}, "on_each_pair's_order": {"agree": 1, "disagree": 0}, "mean_difference": -0.055, "mean_absolute_difference_as_percent_of_the_mean_size": 0.0, "mean_absolute_difference_in_changes_between_members_as_percent_of_their_mean_size": 0.4}, "PBEsol against r²SCAN": {"on_each_member's_sign": {"agree": 2, "disagree": 0}, "on_each_pair's_order": {"agree": 1, "disagree": 0}, "mean_difference": 0.03, "mean_absolute_difference_as_percent_of_the_mean_size": 0.0, "mean_absolute_difference_in_changes_between_members_as_percent_of_their_mean_size": 5.7}}}, {"quantity": "shift from free HCl's Cl bonded to H, in eV", "methods_and_checks": ["Plane-wave PAW DFT in VASP 6.6.1, as the difference of total energies with and without a core hole, corrected on a surface for the hole's periodic images. Each functional takes the same structure, which r²SCAN+rVV10 in our DFT code relaxed, mostly from a learned potential's proposal. Each element's binding energies are tied to one measured line, so the functionals' agreement on their size shows little, and it's their changes between members that test them. The runs have a frozen core, and on our test molecules r²SCAN's 2p shifts of Al, Si, P and S were on average 6 to 7% larger than all-electron PySCF's, by up to 0.6 eV, and some metals' were off by as large a share or more. A small shift whose initial- and final-state parts nearly cancel can be off by a larger one. A member with unlike atoms of an element gives the sort that its note names. Unless the quantity names an element, that atom can be of another element from one member to the next, as the one that binds comes first. Outside metals each face has its own zero, its vacuum level, so a change of binding energy between faces includes that of their potentials, and spectra wouldn't show it as it stands. Members can differ in their site and coverage, and their own records have the known errors."], "members": [{"member": "bare Si(100), with buckled dimers (p(2×2))", "note": "2p3/2 of Cl, bonded to Si of the surface; counted from free HCl's Cl bonded to H", "r²SCAN": -3.38, "HSE06": -3.44, "PBEsol": -3.43}, {"member": "Si(100)-(2×1), with one NH₂ and one H on each dimer, and every NH₂ on the same side of the row", "note": "2p3/2 of Cl (which has no bond to the surface); counted from free HCl's Cl bonded to H", "r²SCAN": -6.2, "HSE06": -6.25, "PBEsol": -6.09}], "agreement": {"margin": 0.1, "all methods": {"on_each_member's_sign": {"agree": 2, "disagree": 0}, "on_each_pair's_order": {"agree": 1, "disagree": 0}}, "HSE06 against r²SCAN": {"on_each_member's_sign": {"agree": 2, "disagree": 0}, "on_each_pair's_order": {"agree": 1, "disagree": 0}, "mean_difference": -0.055, "mean_absolute_difference_as_percent_of_the_mean_size": 1.1, "mean_absolute_difference_in_changes_between_members_as_percent_of_their_mean_size": 0.4}, "PBEsol against r²SCAN": {"on_each_member's_sign": {"agree": 2, "disagree": 0}, "on_each_pair's_order": {"agree": 1, "disagree": 0}, "mean_difference": 0.03, "mean_absolute_difference_as_percent_of_the_mean_size": 1.7, "mean_absolute_difference_in_changes_between_members_as_percent_of_their_mean_size": 5.7}}}]}